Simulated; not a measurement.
{"formula": "Pb2Cu(PO4)2", "space_group": "C2/m", "property": "band gap", "method": {"name": "HSE06, without phonons or spin–orbit coupling, but for the values that name the coupling", "program": "dft", "known_error": "In our tests on nine magnetic oxides of copper, HSE06's gap was always wider than the measured one, by 1.4 eV on average."}, "notes": ["Whether the gap is direct is judged in the zone of the magnetic cell, which is twice as large as the crystal's primitive cell and folds its bands.", "Excitations within a partly filled d shell can absorb light far below this gap.", "That is with the moments along c, and is only an estimate, since a magnet's band edges may be other states in the two methods.", "The remaining notes are on the crystal's structure and ground state.", "r²SCAN binds monovalent Cu in oxides too weakly against divalent Cu and the metal, by about 0.1 eV for each Cu atom in our test against measurement. So it makes Cu₂O unstable against CuO and Cu, though the real one is stable.", "r²SCAN can choose the wrong magnetic order, or give one to a crystal that really has none."], "values": {"band_gap_eV": 4.02, "gap_type": "indirect", "least_direct_gap_eV": 4.07, "band_gap_with_spin_orbit_eV": 4.01, "sizes_of_the_largest_moments_within_atomic_spheres_μB": {"Cu": 0.76}}, "structure": {"cell": {"a": 11.629, "b": 5.111, "c": 6.68, "beta": 105.46}, "sites": [["Pb", "4i", 0.3342, 0, 0.2882], ["Cu", "2a", 0, 0, 0], ["P", "4i", 0.3586, 0, 0.7957], ["O", "4i", 0.2307, 0, 0.6534], ["O", "4i", 0.4484, 0, 0.6645], ["O", "8j", 0.1257, 0.2564, 0.0598]], "relaxed_in": "r²SCAN", "starting_structure": "a calculated one, made by putting other elements into a structure from the Materials Project or the Crystallography Open Database and relaxing it with the learned potential PET-OMat"}, "ground_state": {"method": "r²SCAN", "program": "dft", "energy_above_hull_meV_per_atom": 1, "band_gap_eV": 1.89, "band_gap_with_spin_orbit_eV": 1.88, "magnetic_order": "antiferromagnetic"}, "notes_on_the_results": {"notes": ["The gap with spin–orbit coupling is HSE06's, less the 0.01 eV that the coupling takes from the gap in r²SCAN on this structure."]}, "run_times": {"this_property": ["HSE06 single point with band energies (26 atoms, 24 k-points, bands at 4 k-points, spin-polarised): 36 s on 16 vCPUs (AMD EPYC)."]}}